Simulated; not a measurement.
{"formula": "NiSO4", "space_group": "Pnma", "property": "Bader charges", "method": {"name": "r²SCAN+U (U = 2.4 eV on Ni), with Bader's analysis of the density", "program": "our DFT code", "known_error": "In our tests on over 100 crystals, our DFT code's and VASP's mean charges of an element differed by 0.01 e in the median, and by about 0.3 e at most, in perchlorates, where our DFT code's match a calculation with all the electrons."}, "notes": ["A Bader charge is not an oxidation state: in a salt it's usually smaller, and in an alloy it also counts how the atoms share the space.", "Our own script averages the atoms' charges, and gives any maximum of the density on a bond between two like atoms of a non-metal or metalloid to those atoms.", "The remaining notes are on the crystal's structure and ground state.", "In our tests on oxides of divalent Mn or Ni, the gap in r²SCAN with a U was mostly too narrow, by up to 1.8 eV.", "r²SCAN+U can choose the wrong magnetic order, or give one to a crystal that really has none."], "structure": {"cell": {"a": 8.58, "b": 6.508, "c": 4.735}, "sites": [["Ni", "4a", 0, 0, 0], ["S", "4c", 0.1782, 0.25, 0.4775], ["O", "4c", 0.1262, 0.25, 0.7787], ["O", "4c", 0.3537, 0.25, 0.4557], ["O", "8d", 0.1245, 0.0614, 0.3421]], "relaxed_in": "r²SCAN+U (U = 2.4 eV on Ni)", "starting_structure": "a guess, made by putting other elements into another crystal's structure, and relaxing or resizing it with learned potentials"}, "values": {"mean_charges_e": {"Ni": 1.46, "S": 4.1, "O": -1.39}, "mean_basin_volumes_Å3": {"Ni": 9.1, "S": 3.4, "O": 13.4}}, "ground_state": {"method": "r²SCAN+U", "program": "our DFT code", "energy_above_hull_meV_per_atom": 8, "magnetic_order": "antiferromagnetic"}, "notes_on_the_results": {"notes": ["The remaining notes are on the crystal's structure and ground state.", "The crystal lies 8 meV per atom above another structure of this formula, a measured one (COD 2310561) in space group Cmcm."]}, "run_times": {"this_property": ["Our DFT code, r²SCAN+U single point with Bader charges (24 atoms, 144 k-points, spin-polarised): 71 s on 16 vCPUs (Intel Xeon)."]}}